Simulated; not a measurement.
{"formula": "Y2Pt", "space_group": "Cmc2_1", "property": "magnetic ground state among collinear orders", "method": {"name": "r²SCAN", "program": "dft", "known_error": "On metals with no moment on V to Ni or in an f shell in our tests, it told rightly whether a magnet has a net moment or is an antiferromagnet in 4 of 7, gave moments to 7 of 18 that have no magnetic order, and made weak magnets' moments several times too large. Its competing phases and elements may have used any of our builds. Put on one zero, their energies agreed within 0.13 meV per atom in nine of ten, but about one magnetic run in fifty ended in another state."}, "notes": ["The moments are spins alone, and a site's is that within a sphere whose radius is about 0.4 of its atom's shortest bond.", "A label such as Y2 counts that element's sites, in the structure's order.", "The values leave out spin–orbit coupling."], "caution": "Some of these results are doubtful; see the notes after them.", "structure": {"cell": {"a": 3.731, "b": 12.473, "c": 6.764}, "sites": [["Y", "4a", 0, 0.0194, 0], ["Y", "4a", 0, 0.2858, 0.1748], ["Pt", "4a", 0, 0.3825, 0.7756]], "relaxed_in": "r²SCAN", "starting_structure": "a calculated one from the Alexandria database"}, "values": {"magnetic_order": "antiferromagnetic", "kind_of_order_is_decided_in_this_method": true, "net_moment_μB_per_formula_unit": 0.0, "site_moments_μB": {"Y2": [0.08, -0.08]}, "list_of_orders": [{"order": "the ground state's order", "energy_meV_per_magnetic_atom": -9.4}, {"order": "no moments", "energy_meV_per_magnetic_atom": 0}]}, "ground_state": {"method": "r²SCAN", "program": "dft", "energy_above_hull_meV_per_atom": 53}, "notes_on_the_results": {"notes": ["By their coarse meshes of k-points, the list's energies can be several meV off.", "The crystal lies 53 meV per atom above another structure of this formula, one from the Materials Project in space group Pnma.", "Spins are parallel out to 3.73 Å, and opposed in all of the Y2–Y2 pairs at 3.96 Å. The spins form alternating (001) layers, 3.4 Å apart. Only some starts reach its moments, and DFT often gives such a metal moments that the real one lacks, so this one's may not be real.", "This is the lowest state found from eight collinear starts. The list's distances and energies, per magnetic atom, are from rougher runs with fewer k-points, on the structure relaxed from parallel spins. With the two compared states relaxed and with the full k-points, this state lies 11.7 meV per magnetic atom below the state without moments. The atoms that count as magnetic here are half of the Y."]}}